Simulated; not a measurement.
{"formula": "Ca2BiMnO6", "space_group": "Cmc2_1", "property": "orbital make-up of the electronic states", "method": {"name": "r²SCAN+U (U = 1.7 eV on Mn), with Löwdin's projections of the states", "program": "our DFT code", "known_error": "In our tests on eleven compounds of Cr to Ni, VASP's U, which acts on other orbitals than our DFT code's, gave the d states 1 to 9 points more of the valence edge, in one made the lowest empty state another band's, and moved the d states' centre up by up to 0.4 eV and the anion's p down by up to 0.6 in the five where those were compared, while another choice of orbitals often changes a share by 10 to 60% of itself."}, "notes": ["Our DFT code projects the states on free atoms' orbitals, made orthogonal by Löwdin's method, and our own script averages over energy, so counts and shares are approximate.", "A shell's centre is the mean energy of the middle 80% of its filled states, over all its element's atoms, and its marks are the means around their 10% and 90% points. Its count includes its share of the bonds, so a formally empty shell has one too.", "What a shell has below the lowest energy that is counted, as in the 2s bands of N, O and F, is left out, so its count can be short.", "Energies are from the valence-band top, and states are counted down to −12 eV, or −17 for Bi 6s. A shell may have gaps between its marks, so its centre is a mean and needn't be a level. Weight in a distant band can pull a mark far out, and the centre too.", "The U lowers the filled states of the shell that it acts on and raises the empty ones, so these figures depend on its size.", "The shares of the highest filled and the lowest empty state are means over any states that are degenerate with them. Those within 0.3 eV can differ, since a flatter band nearby can outweigh that state.", "The rest of the states lies in shells that aren't named, such as most elements' outer s, or in no orbital, as between the atoms. Most metals' empty p shells aren't projected on, so their neighbours' counts and shares take in part of that weight.", "The empty d shell of Ca is projected on for the shares, and not for the counts.", "The d shell of Ca is wide enough to take in part of the neighbours' states, so its weight in the filled states can be too high.", "These states are calculated without spin–orbit coupling, which would split Bi 6p.", "The remaining notes are on the crystal's structure and ground state.", "In our tests on oxides, the gap in r²SCAN with a U missed measured ones by 0.5 eV on average, and was about as often too wide as too narrow.", "r²SCAN+U can choose the wrong magnetic order, or give one to a crystal that really has none."], "caution": "The crystal's structure or ground state is in some doubt; see the notes after the results.", "values": {"filled_shells": {"Bi 6s": {"electrons_per_atom": 1.7, "centre_eV": -8.21, "lower_mark_eV": -10.0, "upper_mark_eV": -1.1}, "Bi 6p": {"electrons_per_atom": 1.4, "centre_eV": -3.45, "lower_mark_eV": -4.9, "upper_mark_eV": -1.1}, "Mn 3d": {"electrons_per_atom": 4.8, "centre_eV": -4.52, "lower_mark_eV": -5.9, "upper_mark_eV": -1.0}, "O 2p": {"electrons_per_atom": 5.0, "centre_eV": -2.88, "lower_mark_eV": -4.9, "upper_mark_eV": -1.1}}, "shares_within_0.3_eV_of_the_valence_band_top_percent": {"O 2p": 65, "Mn 3d": 20, "Bi 6s": 7, "Bi 6p": 3, "Ca 3d": 2, "the rest": 2}, "shares_within_0.3_eV_of_the_conduction_band_bottom_percent": {"Mn 3d": 48, "O 2p": 42, "Ca 3d": 3, "Bi 6s": 1, "the rest": 5}, "shares_of_the_highest_filled_state_percent": {"O 2p": 66, "Mn 3d": 19, "Bi 6s": 8, "Bi 6p": 3, "Ca 3d": 1, "the rest": 3}, "shares_of_the_lowest_empty_state_percent": {"Mn 3d": 48, "O 2p": 42, "Ca 3d": 5, "the rest": 5}, "other_spins_edge_below_the_valence_band_top_eV": 0.34, "other_spins_edge_above_the_conduction_band_bottom_eV": 0.9, "top_and_bottom_have_opposite_spins": false}, "structure": {"cell": {"a": 8.851, "b": 11.848, "c": 5.533}, "sites": [["Ca", "8b", 0.196, 0.1057, 0], ["Bi", "4a", 0, 0.4088, 0.0123], ["Mn", "4a", 0, 0.1835, 0.4508], ["O", "4a", 0, 0.0531, 0.319], ["O", "4a", 0, 0.183, 0.7558], ["O", "8b", 0.1523, 0.4967, 0.7515], ["O", "8b", 0.1551, 0.2453, 0.3307]], "relaxed_in": "r²SCAN+U (U = 1.7 eV on Mn)", "starting_structure": "a calculated one from the Open Quantum Materials Database"}, "ground_state": {"method": "r²SCAN+U", "program": "our DFT code", "energy_above_hull_meV_per_atom": 44, "magnetic_order": "ferromagnetic"}, "notes_on_the_results": {"notes": ["The remaining notes are on the crystal's structure and ground state.", "The electrons with a U may settle in several states, and this is the lowest that a search found in this cell."]}, "run_times": {"this_property": ["Our DFT code, r²SCAN+U single point with density of states, 2 runs (20 atoms, 80 k-points, 640-point k-mesh for the density of states, spin-polarised): 1.9 to 2.0 min each on 16 vCPUs (AMD EPYC).", "Of these, the runs added for the analysis of the shells (methods run: r²SCAN+U) used 31 vCPU-minutes.", "Of these, the runs added for the analysis of the band edges (methods run: r²SCAN+U) used 32 vCPU-minutes.", "A calculation may also rest on runs that weren't added for it."]}}